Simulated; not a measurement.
{"material": "amorphous SiO₂/largely crystalline HfO₂ with an oxide layer of 75% Al and 25% Hg", "family": "dipole layers between amorphous silica and largely crystalline hafnia", "design": {"dopant": "Al", "codopant": "Hg", "share": 25}, "added_cations_1e14_per_cm2": {"Al": 5.44, "Hg": 1.81}, "method": "Learned potentials made this structure. NEP89 quenched the two films, and PET-MAD relaxed them, and then, with every mass set to 25 u, melted the middle of the stack at 5000 K, held it at 3200 K for 4.5 ps, cooled it to 1400 K in 9 ps and then to 100 K, and relaxed it. r²SCAN at 500 eV (PAW, Γ point, dipole correction) then relaxed it for up to 12 steps, towards 0.12 eV/Å. Atoms tagged 0 stayed where the potentials put them, and those tagged 2 moved as one body. The undoped stacks' and crystalline oxides' values were calculated beforehand in the DFT code, with the same PAW files. A threshold shift is the vacuum step of a blank, which is the same stack with a layer of HfO₂, less this stack's.", "check_against_measurements": "This method missed its check: for six elements, differences between mean shifts were 0.32 V off, where 0.25 was allowed and predicting no change gives 0.44. That supports a large change's direction, and not its size. The other quantities are unchecked. Measured with Al alone, in other stacks: +40 mV for each 10¹⁴/cm² (Suarez-Segovia et al., IEEE Electron Device Letters), and +0.12 V for 0.56 nm of its oxide (Zheng et al., IEEE Transactions on Electron Devices, 2022). No measured shift was compared for Hg.", "limits": "There is no silicon channel, gate metal or fixed charge, and the layer was put at the interface by hand. The potentials have no explicit long-range electrostatics. PET-MAD's energies favour large dipoles more than r²SCAN's do, so it probably exaggerates differences between layers. The slab's free faces can set its gap. The melt's height is fixed by an assumed volume for each oxide, which the added thickness mostly repeats.", "note": "This is one small glass. Its step scatters from glass to glass by 0.6 to 1.2 V, depending on the layer, so only the mean of many is a prediction. A state's shares are as the DFT code divides it among the atoms, and another division would give other shares.", "zero_of_the_shifts": "The blank only adds HfO₂ to HfO₂, which should shift nothing, yet its vacuum step lies 0.26 ± 0.05 V from that of the stack with no layer, for an unknown cause. So the zero of these shifts is unsure by about that much, and those from the blank were mostly more negative than the measured ones.", "threshold_shift_of_all_cells_V": {"mean": -0.363, "standard_error": 0.088, "cells": 101, "mean_from_the_stack_with_no_layer": -0.082}, "r2SCAN": {"vacuum_step_hafnia_less_silica_eV": -0.993, "slab_gap_eV": 1.214, "highest_filled_state_shares": {"O": 0.96, "Si": 0.0, "Hf": 0.04, "Hg": 0.0, "Al": 0.0}, "lowest_empty_state_shares": {"O": 0.45, "Si": 0.01, "Hf": 0.02, "Hg": 0.29, "Al": 0.23}, "threshold_shift_V": -0.033, "largest_force_left_eV_per_angstrom": 0.279, "dopants": {"Al": {"effective_coordination_number": 3.94, "oxygen_bond_angstrom": 1.785, "share_of_its_oxygens_on_Si": 0.53, "share_of_its_oxygens_on_Hf": 0.58}, "Hg": {"effective_coordination_number": 2.7, "oxygen_bond_angstrom": 2.134, "share_of_its_oxygens_on_Si": 0.75, "share_of_its_oxygens_on_Hf": 0.25}}, "Si_O_Si_bridges": 39, "oxygens_on_one_Si": 17, "O_O_bonds": 0}, "structure_from_the_learned_potentials": {"cell_angstrom": [10.5, 10.5, 28.0], "elements": "O Si O Si O O O O O O Si O Si O O O O Si O Si O O O Si O O Si O O O O Si Si Si O O Si O Si O O O O O O O Si Si Si O Si O Si Si O Si O O O O Si O Si Si O O O O O O Si O O Hf O O O O O O O Hf O O Hf O O Hf Hf Hf Hf O O O O O Hf O O O O O Hf O Hf Hf Hf O Hf O Hf Hf O O O Hf O Hf Hf O O O O Hf O O O O O O Hf O O Hf O O Hf O O Hf Hf O O O O O Hg O O O Al Al O O Al O O Hg O Al Al O Al", "tags": "1000110001011011010110111001100111110001110011100010011110000100000001001121121222111222111222112121122121211221121121122122122221122211211222111111111111111111111", "positions_angstrom": [[2.075, 3.97, 13.226], [8.499, 0.38, 6.24], [6.005, 5.307, 7.833], [9.253, 5.872, 6.775], [4.242, 0.439, 14.081], [6.638, 3.65, 10.026], [2.183, 1.842, 8.021], [8.112, 10.235, 7.684], [0.698, 2.908, 6.101], [6.129, 8.92, 9.031], [9.8, 2.844, 6.948], [8.211, 6.77, 10.703], [0.988, 1.728, 9.196], [5.594, 0.103, 7.214], [1.077, 6.524, 13.001], [4.453, 2.884, 14.284], [1.512, 9.627, 7.69], [4.929, 8.32, 10.007], [10.091, 1.973, 8.284], [8.869, 7.453, 9.521], [4.253, 4.39, 9.42], [7.318, 10.379, 5.228], [6.701, 0.914, 9.604], [4.242, 5.541, 10.611], [9.377, 0.395, 14.439], [7.854, 5.862, 5.943], [1.434, 7.113, 5.926], [0.413, 2.565, 15.959], [3.315, 8.542, 9.504], [1.994, 0.681, 5.661], [9.397, 4.352, 7.314], [0.191, 9.526, 10.57], [7.835, 10.266, 14.579], [0.955, 5.111, 13.728], [9.8, 10.144, 11.73], [5.155, 8.845, 11.511], [5.011, 2.874, 6.025], [5.503, 6.865, 5.725], [4.252, 7.87, 5.733], [5.145, 6.715, 9.982], [1.128, 8.291, 11.044], [1.12, 2.667, 10.518], [9.069, 6.907, 8.039], [4.816, 9.271, 5.017], [9.666, 8.832, 9.507], [2.963, 6.326, 11.292], [6.247, 3.711, 11.631], [2.5, 8.381, 8.081], [2.096, 2.129, 6.417], [8.59, 2.023, 6.218], [2.054, 7.471, 12.099], [5.71, 4.23, 5.444], [5.738, 3.947, 8.709], [8.616, 3.683, 13.363], [7.427, 4.378, 12.507], [4.464, 1.777, 13.071], [9.979, 4.577, 13.468], [1.685, 7.072, 7.546], [0.053, 6.23, 5.807], [9.991, 10.393, 5.934], [1.025, 9.971, 6.16], [4.98, 4.734, 11.833], [6.66, 10.376, 8.396], [6.28, 5.552, 6.232], [3.852, 8.416, 7.2], [5.303, 1.534, 5.143], [3.381, 3.003, 5.991], [5.571, 2.79, 7.57], [1.128, 8.597, 5.331], [0.976, 0.234, 9.852], [5.718, 0.02, 5.591], [2.946, 6.941, 5.24], [6.842, 1.013, 14.87], [4.628, 9.244, 17.654], [6.373, 9.216, 21.163], [5.962, 3.129, 16.816], [6.798, 5.717, 16.809], [6.37, 3.969, 21.164], [8.137, 3.561, 14.901], [8.123, 3.643, 22.975], [8.122, 8.895, 22.976], [4.62, 5.084, 21.458], [4.834, 7.113, 17.305], [1.107, 10.411, 19.176], [9.869, 1.412, 18.845], [9.871, 9.218, 21.16], [1.129, 1.201, 22.923], [8.121, 10.332, 21.45], [1.114, 3.932, 17.225], [2.93, 1.182, 18.837], [7.979, 3.983, 16.772], [9.874, 1.243, 20.969], [4.623, 1.201, 22.922], [2.869, 3.97, 21.165], [6.137, 0.06, 17.134], [8.312, 0.166, 19.342], [4.623, 10.331, 21.451], [4.325, 10.249, 19.354], [1.12, 3.641, 22.983], [3.659, 0.547, 16.992], [8.119, 5.55, 19.176], [6.372, 6.494, 20.973], [2.871, 7.747, 22.554], [3.022, 3.214, 16.384], [2.871, 2.494, 22.55], [4.377, 4.151, 17.693], [9.872, 2.497, 22.551], [2.66, 8.544, 17.874], [2.732, 6.904, 16.539], [1.117, 8.894, 22.977], [1.122, 5.082, 21.457], [0.765, 9.198, 17.479], [3.857, 8.531, 15.599], [2.874, 1.247, 20.962], [7.936, 9.147, 15.73], [9.954, 6.3, 18.604], [4.617, 3.641, 22.978], [6.374, 6.498, 18.818], [5.236, 1.451, 15.935], [9.875, 3.966, 21.164], [8.114, 1.204, 22.92], [0.797, 5.078, 19.245], [1.128, 6.454, 22.926], [1.12, 10.334, 21.449], [6.522, 8.449, 18.534], [2.876, 6.497, 20.97], [2.87, 9.222, 21.168], [9.871, 6.493, 20.973], [8.123, 6.453, 22.928], [9.769, 4.988, 17.042], [7.952, 9.612, 17.696], [6.37, 1.244, 20.964], [4.623, 8.891, 22.976], [6.372, 7.745, 22.555], [4.201, 5.472, 15.411], [4.072, 2.729, 18.911], [9.872, 7.749, 22.552], [4.939, 5.244, 19.291], [8.645, 2.723, 18.116], [6.37, 2.496, 22.548], [8.124, 5.083, 21.455], [4.622, 6.451, 22.932], [1.202, 2.418, 18.576], [1.477, 10.065, 15.511], [5.834, 2.213, 12.235], [9.496, 8.318, 18.3], [6.993, 0.013, 11.401], [2.702, 5.326, 17.698], [2.707, 8.525, 13.123], [7.43, 9.587, 13.174], [9.822, 0.943, 12.808], [5.581, 6.536, 15.718], [9.849, 0.215, 17.15], [0.774, 7.223, 16.963], [1.759, 2.486, 12.159], [0.907, 1.456, 13.367], [1.622, 5.221, 15.242], [5.839, 7.684, 13.387], [8.885, 2.336, 12.54], [3.007, 9.602, 14.481], [0.418, 1.006, 15.21], [3.314, 1.798, 11.997], [3.211, 4.072, 14.81]]}, "structure_after_r2SCAN": {"cell_angstrom": [10.5, 10.5, 28.0], "elements": "O Si O Si O O O O O O Si O Si O O O O Si O Si O O O Si O O Si O O O O Si Si Si O O Si O Si O O O O O O O Si Si Si O Si O Si Si O Si O O O O Si O Si Si O O O O O O Si O O Hf O O O O O O O Hf O O Hf O O Hf Hf Hf Hf O O O O O Hf O O O O O Hf O Hf Hf Hf O Hf O Hf Hf O O O Hf O Hf Hf O O O O Hf O O O O O O Hf O O Hf O O Hf O O Hf Hf O O O O O Hg O O O Al Al O O Al O O Hg O Al Al O Al", "tags": "1000110001011011010110111001100111110001110011100010011110000100000001001121121222111222111222112121122121211221121121122122122221122211211222111111111111111111111", "positions_angstrom": [[2.138, 3.972, 13.069], [8.499, 0.38, 6.24], [6.005, 5.307, 7.833], [9.253, 5.872, 6.775], [4.233, 0.413, 13.817], [6.693, 3.696, 9.989], [2.183, 1.842, 8.021], [8.112, 10.235, 7.684], [0.698, 2.908, 6.101], [6.149, 8.909, 8.993], [9.8, 2.844, 6.948], [8.111, 6.82, 10.676], [0.978, 1.722, 9.164], [5.594, 0.103, 7.214], [1.075, 6.536, 12.907], [4.519, 2.837, 14.09], [1.512, 9.627, 7.69], [4.912, 8.364, 9.928], [10.091, 1.973, 8.284], [8.789, 7.474, 9.492], [4.272, 4.411, 9.429], [7.318, 10.379, 5.228], [6.712, 0.941, 9.58], [4.282, 5.557, 10.606], [9.381, 0.324, 14.259], [7.854, 5.862, 5.943], [1.434, 7.113, 5.926], [0.459, 2.523, 15.817], [3.302, 8.542, 9.499], [1.994, 0.681, 5.661], [9.397, 4.352, 7.314], [0.147, 9.488, 10.472], [7.886, 10.112, 14.348], [1.012, 5.094, 13.587], [9.871, 10.034, 11.742], [5.068, 9.117, 11.345], [5.011, 2.874, 6.025], [5.503, 6.865, 5.725], [4.252, 7.87, 5.733], [5.171, 6.778, 10.058], [1.045, 8.169, 10.807], [1.085, 2.674, 10.472], [9.069, 6.907, 8.039], [4.816, 9.271, 5.017], [9.518, 8.896, 9.473], [2.955, 6.304, 11.232], [6.301, 3.735, 11.578], [2.5, 8.381, 8.081], [2.096, 2.129, 6.417], [8.59, 2.023, 6.218], [1.989, 7.457, 11.919], [5.71, 4.23, 5.444], [5.738, 3.947, 8.709], [8.707, 3.608, 13.251], [7.48, 4.344, 12.496], [4.506, 1.768, 12.84], [10.041, 4.54, 13.372], [1.685, 7.072, 7.546], [0.053, 6.23, 5.807], [9.991, 10.393, 5.934], [1.025, 9.971, 6.16], [5.041, 4.764, 11.827], [6.66, 10.376, 8.396], [6.28, 5.552, 6.232], [3.852, 8.416, 7.2], [5.303, 1.534, 5.143], [3.381, 3.003, 5.991], [5.571, 2.79, 7.57], [1.128, 8.597, 5.331], [0.945, 0.228, 9.833], [5.718, 0.02, 5.591], [2.946, 6.941, 5.24], [6.833, 0.83, 14.531], [4.813, 9.249, 17.408], [6.497, 9.113, 20.91], [6.06, 3.112, 16.583], [6.998, 5.7, 16.562], [6.495, 3.867, 20.912], [8.27, 3.364, 14.787], [8.248, 3.54, 22.723], [8.247, 8.792, 22.723], [4.745, 4.981, 21.205], [4.923, 7.09, 17.048], [1.224, 10.284, 18.906], [10.006, 1.348, 18.64], [9.996, 9.115, 20.907], [1.254, 1.098, 22.67], [8.246, 10.23, 21.197], [1.219, 3.893, 17.034], [3.016, 1.066, 18.615], [8.143, 3.921, 16.624], [9.999, 1.14, 20.716], [4.748, 1.098, 22.67], [2.993, 3.868, 20.912], [6.302, 0.074, 16.906], [8.463, 0.087, 19.073], [4.747, 10.228, 21.198], [4.43, 10.117, 19.089], [1.244, 3.538, 22.73], [3.813, 0.517, 16.72], [8.224, 5.45, 18.909], [6.496, 6.391, 20.72], [2.996, 7.644, 22.302], [3.14, 3.212, 16.168], [2.996, 2.392, 22.297], [4.483, 3.945, 17.593], [9.996, 2.394, 22.298], [2.835, 8.574, 17.376], [2.845, 6.798, 16.307], [1.242, 8.792, 22.724], [1.246, 4.979, 21.205], [0.873, 9.111, 17.246], [4.079, 8.492, 15.101], [2.999, 1.145, 20.71], [7.947, 8.996, 15.5], [10.074, 6.236, 18.411], [4.742, 3.538, 22.726], [6.516, 6.449, 18.644], [5.351, 1.426, 15.686], [9.999, 3.864, 20.911], [8.239, 1.102, 22.667], [0.922, 4.96, 18.951], [1.252, 6.351, 22.674], [1.245, 10.231, 21.197], [6.638, 8.394, 18.262], [3.001, 6.394, 20.718], [2.995, 9.119, 20.915], [9.996, 6.39, 20.72], [8.248, 6.35, 22.676], [9.878, 4.957, 16.809], [8.074, 9.54, 17.465], [6.494, 1.141, 20.711], [4.747, 8.788, 22.723], [6.497, 7.642, 22.302], [4.327, 5.534, 14.979], [4.237, 2.546, 18.791], [9.996, 7.647, 22.299], [5.088, 5.18, 19.016], [8.773, 2.665, 17.966], [6.494, 2.393, 22.295], [8.248, 4.98, 21.203], [4.746, 6.348, 22.68], [1.356, 2.319, 18.341], [1.514, 10.003, 15.322], [5.897, 2.205, 12.077], [9.585, 8.244, 18.024], [7.188, -0.024, 11.281], [2.908, 5.282, 17.467], [2.6, 8.613, 12.871], [7.468, 9.331, 12.978], [9.951, 0.929, 12.68], [5.674, 6.326, 15.683], [9.992, 0.176, 16.847], [0.935, 7.102, 16.876], [1.796, 2.472, 12.05], [1.01, 1.413, 13.282], [1.733, 5.206, 15.081], [5.327, 8.452, 13.319], [9.0, 2.306, 12.368], [2.93, 9.676, 14.235], [0.341, 0.911, 15.199], [3.359, 1.843, 11.774], [3.313, 4.054, 14.584]]}, "run_times": ["melt and quench of 2 cells with the learned potential PET-MAD, 64 runs (163 atoms): 2,232 to 5,127 s each on 4 vCPUs (AMD EPYC, Intel Xeon).", "r²SCAN relaxation, 123 runs (163 atoms): 96 to 1,731 s each on 16 vCPUs (AMD EPYC, Intel Xeon).", "HSE06 single point, 3 runs (163 atoms): 412 to 767 s each on 16 vCPUs (AMD EPYC, Intel Xeon)."]}